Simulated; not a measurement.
{"material": "amorphous Ge₄₁Te₅₉", "family": "infrared chalcogenide glasses", "design": {"base": "Ge", "second": "Te", "second_percent": 59, "third": null, "third_percent": 0, "fourth": null, "fourth_percent": 0}, "nominal_atomic_percent": {"Ge": 41.0, "Te": 59.0}, "method": "One cell of this glass, which learned potentials quenched from the melt and DFT then relaxed. One cell's values scatter about the glass's. The melts were cooled under a load, which was chosen to bring six trial glasses near their measured densities. So fast a quench leaves more disorder than a real glass has, and the composition may really crystallise or unmix. VASP then calculated the cells in r²SCAN+rVV10 at one k-point, without spin. A cell counts as relaxed if no force is over 0.15 eV/Å. A learned potential proposes how the ions follow a strain or a field, and directions in which it slides are pinned. That can leave one cell's modulus a fifth too high. The moduli are Voigt's averages, an upper bound. Neighbours are counted within 0.4 Å of the sum of their covalent radii but not across four-membered rings, and their means are over the atoms. The mean bond length averages each kind of bond's median. The formation energy is from the elements' crystals and molecules, whose runs had their own cutoff and k-meshes, with no correction. The electrons' responses are plain r²SCAN's. The spectrum is of independent electrons on a finer mesh, with the empty bands raised by HSE06's shift. Tauc's line is fitted where α is 100,000 to 400,000 per cm. The index is at 1550 nm, from that spectrum alone. The index leaves out the defects' absorption, below the Tauc gap or under 0.25 eV in r²SCAN. A nearly gapless cell's index can be a fifth from the others'.", "check_against_measurements": {"summary": "Against measurements on chalcogenide films and glasses, this method's mean error, and its root-mean-square error in a change, were: density 3% low and 4% (32 cases, and 1 with no value); Young's modulus 14% low and 20% (32 cases); index 7% high and 11% (18 cases); dielectric constant κ 4% high and 24% (8 cases, and 2 with no value); Tauc gap 22% low and 29% (27 cases). Over amorphous materials of all sorts, they were 1% high and 2% for 50 bond lengths, and 1% high and 13% for 53 coordination numbers. Between like materials the Tauc gap did no better than predicting no change. There were too few cases to judge dielectric constant κ. No formation energy or thermal conductivity was compared.", "properties": {"density": {"bar": "met", "least_change_taken_as_resolved": "10%"}, "Young's modulus": {"bar": "missed, with an error in a change of 20%, against a bar of 13% and 44% for predicting no change", "least_change_taken_as_resolved": "22%"}, "refractive index": {"bar": "missed, with an error in a change of 11%, against a bar of 3.5% and 22% for predicting no change", "least_change_taken_as_resolved": "13%"}, "mean bond length": {"bar": "missed, with an error in a change of 2.7% among films, against a bar of 2% and 22% for predicting no change", "least_change_taken_as_resolved": "4%"}, "mean coordination number": {"bar": "missed, with an error in a change of 13% (15% among films), against a bar of 10% and 69% for predicting no change", "least_change_taken_as_resolved": "17%"}}, "failed": {"Tauc gap, between like materials": "an error in a change of 29%, against a bar of 9% and 24% for predicting no change"}}, "atoms_in_the_cell": {"Ge": 41, "Te": 59}, "density_g_per_cm3": 5.573, "youngs_modulus_gpa": 29.332, "mean_coordination": 2.84, "mean_bond_length_angstrom": 2.692, "formation_energy_ev_per_atom": 0.055, "bulk_modulus_gpa": 21.294, "shear_modulus_gpa": 11.544, "failures": [], "structure_from_the_learned_potential": {"cubic_cell_side_angstrom": 14.648, "positions_angstrom": {"Ge": [[5.542, 5.617, 11.618], [12.356, 10.803, 3.522], [5.838, 12.842, 7.947], [12.18, 13.361, 4.071], [13.659, 12.17, 7.411], [5.458, 2.916, 0.562], [7.556, 9.95, 1.034], [10.358, 1.983, 13.514], [0.279, 10.157, 11.059], [2.062, 10.216, 3.697], [5.972, 9.229, 4.528], [6.203, 0.768, 11.774], [6.736, 2.656, 4.14], [6.609, 11.615, 4.352], [14.405, 2.276, 9.778], [11.363, 5.621, 9.745], [9.082, 0.966, 6.911], [4.379, 7.011, 0.012], [13.851, 4.869, 2.298], [0.052, 12.703, 10.729], [8.235, 3.677, 9.645], [7.263, 11.245, 11.516], [11.64, 8.718, 12.303], [9.139, 13.478, 1.081], [0.829, 8.087, 2.891], [11.47, 12.759, 12.597], [14.149, 14.429, 2.78], [1.908, 4.236, 13.405], [3.523, 12.423, 11.007], [8.856, 12.045, 5.271], [2.646, 10.824, 7.287], [14.19, 0.949, 13.544], [13.492, 8.602, 7.659], [2.415, 2.266, 3.784], [9.01, 2.488, 2.984], [8.497, 4.905, 7.514], [8.361, 7.541, 12.348], [0.145, 1.452, 6.51], [12.409, 4.853, 6.037], [6.42, 5.959, 6.617], [2.277, 4.811, 7.415]], "Te": [[14.467, 5.911, 14.351], [1.305, 8.19, 0.323], [13.205, 7.119, 10.865], [12.247, 10.667, 8.944], [8.88, 13.076, 12.685], [12.976, 7.384, 3.229], [8.148, 1.314, 0.544], [11.956, 14.471, 14.6], [0.484, 6.194, 6.087], [10.684, 7.653, 14.537], [14.231, 10.42, 5.553], [6.534, 1.862, 6.618], [13.362, 3.043, 12.255], [6.623, 7.475, 10.219], [6.812, 7.879, 2.46], [1.725, 5.581, 3.563], [4.767, 10.734, 9.095], [9.217, 4.955, 2.023], [13.03, 10.743, 13.336], [5.701, 5.128, 4.246], [6.479, 9.396, 13.379], [2.567, 10.329, 12.39], [3.685, 10.267, 1.499], [4.908, 0.23, 9.294], [9.116, 1.28, 9.615], [9.632, 14.202, 3.88], [10.304, 9.957, 5.014], [12.392, 13.991, 10.501], [6.749, 5.422, 13.901], [4.29, 6.349, 8.105], [12.338, 14.244, 6.552], [13.384, 2.803, 4.587], [11.294, 4.058, 0.433], [0.173, 12.253, 1.434], [9.639, 4.839, 11.562], [1.466, 4.35, 9.835], [7.341, 8.432, 6.585], [3.136, 6.449, 12.214], [2.851, 12.878, 1.197], [10.082, 6.943, 7.901], [9.707, 9.493, 10.828], [2.93, 2.486, 6.473], [8.462, 12.56, 7.826], [3.559, 8.682, 5.339], [4.058, 1.789, 13.246], [12.31, 3.499, 8.483], [1.374, 14.447, 4.662], [3.315, 4.688, 1.081], [9.776, 3.517, 5.751], [1.335, 8.935, 8.774], [5.451, 12.913, 12.833], [6.625, 12.356, 1.803], [10.15, 10.265, 0.718], [0.431, 1.801, 1.216], [4.851, 1.267, 2.853], [1.459, 14.311, 12.251], [4.809, 13.022, 5.52], [5.704, 3.45, 10.186], [1.199, 13.257, 8.4]]}}, "structure_relaxed_by_dft": {"cubic_cell_side_angstrom": 14.629, "positions_angstrom": {"Ge": [[5.521, 5.599, 11.657], [12.317, 10.571, 3.378], [5.921, 12.758, 7.928], [12.164, 13.265, 3.89], [13.689, 11.982, 7.307], [5.479, 2.801, 0.579], [7.651, 9.944, 1.018], [10.614, 2.395, 12.956], [0.29, 10.172, 11.006], [2.058, 10.297, 3.652], [5.941, 9.205, 4.495], [6.167, 0.675, 11.744], [6.735, 2.704, 4.166], [6.588, 11.596, 4.334], [14.349, 2.145, 9.762], [11.432, 5.66, 9.759], [9.184, 0.987, 6.959], [4.504, 6.967, 0.103], [13.834, 4.796, 2.289], [14.575, 12.718, 10.67], [8.177, 3.669, 9.685], [7.171, 11.317, 11.522], [11.608, 8.743, 12.195], [9.092, 13.549, 1.094], [0.804, 8.05, 2.945], [11.37, 12.754, 12.556], [14.101, 14.586, 2.65], [1.972, 4.259, 13.518], [3.468, 12.36, 10.887], [8.847, 11.994, 5.238], [2.704, 10.798, 7.21], [14.154, 0.933, 13.563], [13.524, 8.467, 7.715], [2.424, 2.272, 3.918], [8.972, 2.501, 2.888], [8.477, 4.952, 7.576], [8.285, 7.682, 12.47], [14.613, 1.286, 6.495], [12.359, 4.852, 6.079], [6.362, 5.977, 6.696], [2.296, 4.776, 7.524]], "Te": [[14.439, 5.884, 14.35], [1.269, 8.203, 0.351], [13.317, 7.203, 10.81], [12.177, 10.573, 8.864], [8.758, 13.154, 12.691], [12.887, 7.376, 3.224], [8.097, 1.392, 0.517], [11.896, 14.46, 14.549], [0.42, 6.122, 6.194], [10.728, 7.696, 14.52], [14.178, 10.174, 5.486], [6.623, 1.854, 6.66], [13.293, 3.058, 12.203], [6.739, 7.404, 10.248], [6.906, 7.853, 2.47], [1.659, 5.514, 3.632], [4.766, 10.647, 9.052], [9.252, 4.985, 1.993], [13.05, 10.703, 13.204], [5.567, 5.121, 4.36], [6.389, 9.453, 13.399], [2.522, 10.316, 12.366], [3.641, 10.2, 1.425], [4.924, 0.164, 9.233], [9.067, 1.276, 9.685], [9.607, 14.198, 3.898], [10.242, 9.854, 4.909], [12.253, 13.989, 10.418], [6.819, 5.404, 13.91], [4.229, 6.464, 8.185], [12.289, 13.998, 6.455], [13.236, 2.736, 4.622], [11.335, 4.037, 0.435], [0.238, 12.461, 1.232], [9.665, 4.84, 11.582], [1.499, 4.19, 9.946], [7.276, 8.451, 6.605], [3.156, 6.505, 12.294], [2.952, 12.899, 1.299], [10.12, 6.983, 7.931], [9.581, 9.567, 10.847], [2.917, 2.415, 6.612], [8.548, 12.486, 7.821], [3.52, 8.653, 5.277], [4.042, 1.732, 13.238], [12.271, 3.489, 8.512], [1.301, 14.421, 4.597], [3.388, 4.683, 1.21], [9.761, 3.527, 5.802], [1.4, 8.913, 8.765], [5.278, 12.872, 12.827], [6.629, 12.316, 1.793], [10.247, 10.375, 0.644], [0.6, 1.986, 1.11], [4.849, 1.259, 2.914], [1.438, 14.333, 12.161], [4.834, 13.079, 5.545], [5.605, 3.47, 10.178], [1.206, 13.154, 8.361]]}}, "run_times": ["melt and quench on a learned NEP in LAMMPS, and an anneal on PET-MAD-S 1.6, 6 runs (100 atoms): 1,029 to 1,489 s each on 4 vCPUs (AMD EPYC).", "r²SCAN+rVV10 relaxation in VASP, 5 runs (100 atoms): 427 to 947 s each on 16 vCPUs (AMD EPYC).", "r²SCAN response to a field in VASP, 2 runs (100 atoms): 2,420 to 4,039 s each on 16 vCPUs (AMD EPYC, Intel Xeon).", "r²SCAN+rVV10 force constants in VASP, 2 runs (100 atoms): 514 to 825 s each on 16 vCPUs (AMD EPYC).", "r²SCAN+rVV10 elastic constants in VASP, 5 runs (100 atoms): 837 to 1,385 s each on 16 vCPUs (AMD EPYC, Intel Xeon).", "HSE06 levels in VASP, 3 runs (100 atoms): 156 to 191 s each on 16 vCPUs (AMD EPYC, Intel Xeon).", "r²SCAN optical spectrum in VASP, 3 runs (100 atoms): 464 to 550 s each on 16 vCPUs (AMD EPYC, Intel Xeon).", "r²SCAN response to a field in VASP, with no result: 56 s on 16 vCPUs (Intel Xeon)."]}